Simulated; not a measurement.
{"formula": "Tl3VS4", "space_group": "I-43m", "property": "dielectric response", "method": {"name": "r²SCAN perturbation theory for the field, and r²SCAN+rVV10 finite displacements for the vibrations, at 0 K", "program": "dft", "known_error": "In our tests against measurements, in r²SCAN, electronic permittivities over 5, in transition metals' compounds, were typically 16% too high (12 crystals), and static ones under 20 in those compounds were 13% off (10, mostly measured at room temperature)."}, "notes": ["The indices and the reflectance, at normal incidence, hold well below the gap and above the vibrations, and the polarisability is by Clausius and Mossotti's relation.", "Tensors have x along a and y in the plane of a and b, and a Born tensor is that of the atom at its site's listed position, with a row for each direction of the field.", "The listed frequencies are harmonic, at Γ and transverse, with each degenerate set given once. Stability away from Γ wasn't calculated.", "The static permittivity is for a cell that keeps its shape, so it leaves out any part from a piezoelectric strain.", "The values leave out spin–orbit coupling.", "The remaining notes are on the crystal's structure and ground state.", "The gap in r²SCAN+rVV10 is typically 20 to 30% too narrow, by our tests."], "values": {"static_permittivity": 19.4, "electronic_permittivity": 7.44, "ionic_permittivity": 11.9, "refractive_index": 2.73, "principal_refractive_indices": [2.728, 2.728, 2.728], "birefringence": 0.0, "reflectance_below_the_gap": 0.215, "electronic_polarisability_Å3_per_formula_unit": 34.4, "static_permittivity_tensor": [[19.4, 0, 0], [0, 19.4, 0], [0, 0, 19.4]], "electronic_permittivity_tensor": [[7.44, 0, 0], [0, 7.44, 0], [0, 0, 7.44]], "born_charges_e": [{"site": "Tl", "mean": 2.19, "tensor": [[3.88, 0, 0], [0, 1.34, 0], [0, 0, 1.34]]}, {"site": "V", "mean": 1.46}, {"site": "S", "mean": -2.01, "tensor": [[-2.01, -0.68, -0.68], [-0.68, -2.01, -0.68], [-0.68, -0.68, -2.01]]}], "infrared_active_frequencies_cm-1": [33, 84, 192, 472], "permittivity_that_each_adds": [0.11, 11.4, 0.02, 0.42], "other_optical_frequencies_cm-1": [37, 134, 169, 403], "highest_polar_longitudinal_frequency_cm-1": 486}, "structure": {"cell": {"a": 7.503}, "sites": [["Tl", "6b", 0, 0.5, 0.5], ["V", "2a", 0, 0, 0], ["S", "8c", 0.1657, 0.1657, 0.1657]], "relaxed_in": "r²SCAN+rVV10", "starting_structure": "a measured one from the Crystallography Open Database"}, "ground_state": {"method": "r²SCAN+rVV10", "program": "dft", "energy_above_hull_meV_per_atom": 0, "magnetic_order": "none"}, "notes_on_the_results": {"notes": ["Of the 11.9 that the ions add to the mean permittivity, 11.4 comes from the vibration at 84 cm⁻¹ (kinetic energy 47% S, 30% Tl and 23% V). The lowest vibration that adds 0.1 or more is at 33 cm⁻¹ (92% Tl), and adds 0.11. The polar vibrations' mean frequency, weighted by what each adds and taken over inverse squares, is 83 cm⁻¹.", "The lowest optical vibration's kinetic energy is 92% Tl, and the highest one's 55% V and 45% S."]}, "run_times": {"this_property": ["r²SCAN+rVV10 finite-difference Γ-point phonons with their ground state (8 atoms, 5×5×5 k-mesh): 21 s on 16 vCPUs (AMD EPYC).", "r²SCAN DFPT permittivity and Born charges with their ground state (8 atoms, 5×5×5 k-mesh, further k-points of its own for the field's response): 11 s on 4 vCPUs (AMD EPYC).", "Together these used 6.3 vCPU-minutes."]}}